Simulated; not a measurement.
{"formula": "C20H14N6PdS4", "space_group": "P-1", "property": "effective masses", "method": {"name": "r²SCAN+rVV10 without spin–orbit coupling or phonons, as the bare bands' conductivity masses, averaged over each edge's carriers at 300 K", "program": "The DFT code and BoltzTraP2 26.3.1"}, "notes": ["A carrier's mass is the harmonic mean over directions.", "The distance to the next band is the least at one k-point, among the states within 0.1 eV of the edge.", "A density-of-states mass gives the effective density of states at 300 K, and can lie under the conductivity mass where a band isn't parabolic.", "Coordinates of k are in the reciprocal axes of the conventional cell."], "caution": "Some of these results are doubtful; see the notes after them.", "structure": {"cell": {"a": 6.357, "b": 7.414, "c": 11.079, "alpha": 87.32, "beta": 82.73, "gamma": 84.46}, "sites": [["Pd", "1a", 0, 0, 0], ["C", "2i", 0.0358, 0.5403, 0.1632], ["C", "2i", 0.0584, 0.4616, 0.944], ["C", "2i", 0.0752, 0.3835, 0.7338], ["C", "2i", 0.0892, 0.8172, 0.6102], ["C", "2i", 0.1062, 0.8656, 0.7301], ["C", "2i", 0.2685, 0.3841, 0.9408], ["C", "2i", 0.295, 0.8216, 0.7784], ["C", "2i", 0.3742, 0.311, 0.836], ["C", "2i", 0.4, 0.2409, 0.6221], ["C", "2i", 0.4672, 0.7201, 0.7125], ["N", "2i", 0.0782, 0.7747, 0.5119], ["N", "2i", 0.278, 0.3118, 0.7342], ["N", "2i", 0.3908, 0.3697, 0.337], ["H", "2i", 0.0067, 0.3779, 0.6495], ["H", "2i", 0.1962, 0.4822, 0.1707], ["H", "2i", 0.2893, 0.2039, 0.5623], ["H", "2i", 0.3535, 0.3747, 0.0196], ["H", "2i", 0.4939, 0.3465, 0.5782], ["H", "2i", 0.4932, 0.8753, 0.354], ["H", "2i", 0.4633, 0.75, 0.1704], ["S", "2i", 0.1176, 0.0309, 0.186], ["S", "2i", 0.3318, 0.8772, 0.924]], "relaxed_in": "r²SCAN+rVV10", "starting_structure": "a measured one from the Crystallography Open Database"}, "values": {"electron_mass_mₑ": 8.1, "electron_masses_by_direction_mₑ": {"at 6° from a": 3.5, "at 8° from the normal to the ac plane": 15, "at 5° from the normal to the ab plane": 47}, "electron_density_of_states_mass_mₑ": 6.5, "effective_density_of_conduction_states_at_300_K_per_cm3": 4.2e+20, "conduction_bottom_at": "zone-boundary point k = (0.5, 0, 0)", "distance_to_the_next_conduction_band_eV": 0.89, "hole_mass_mₑ": 7.5, "hole_masses_by_direction_mₑ": {"at 8° from a": 5.0, "at 14° from the normal to the ab plane": 7.7, "at 10° from the normal to the ac plane": 14}, "hole_density_of_states_mass_mₑ": 5.1, "effective_density_of_valence_states_at_300_K_per_cm3": 2.9e+20, "valence_top_at": "zone-boundary point k = (0, 0, 0.5)", "distance_to_the_next_valence_band_eV": 0.75}, "ground_state": {"method": "r²SCAN+rVV10", "program": "dft", "energy_above_hull_meV_per_atom": 277, "magnetic_order": "none"}, "notes_on_the_results": {"notes": ["The gap of these bands, 0.50 eV, is well under HSE06's with spin–orbit coupling, 1.08, so their edges may be other states than the real ones, or have other shapes.", "The remaining notes are on the crystal's structure and ground state.", "Its volume ends 6% smaller than in the measured structure from which it began. The calculation leaves out thermal and zero-point expansion.", "In our tests on crystals of molecules, so narrow a gap in r²SCAN+rVV10 was typically 25 to 40% narrower than HSE06's."], "on_the_method": {"known_error": "We have no test on crystals of molecules or on bands as narrow as its electrons' and holes', whose masses depend strongly on the functional, and whose real carriers often hop as small polarons."}}, "run_times": {"this_property": ["r²SCAN+rVV10 single point with band energies, 4 runs (45 atoms, 48 k-points): from 18 s (bands at 55 k-points) to 56 s (bands at 292 k-points) on 16 vCPUs, summing to 2.8 min.", "BoltzTraP2, band interpolation and Boltzmann transport (45 atoms, 2 bands, 307 irreducible k-points): 2 s on 4 vCPUs (AMD EPYC).", "Together these used 45 vCPU-minutes."]}}